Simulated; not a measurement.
{"fragment": "HCOO", "formula": "CHO2", "covered_by": "CO*, 8 in the cell, or 7.8 a nm²", "face": "Ir(111)", "about": "Part of a network of reactions for the thermal atomic layer deposition of Ir on itself. The slab was cut from the crystal at rev-vdW-DF2's lattice (a = 3.859 Å), and is 11.1 Å thick, with its lowest 67% of atoms held. In rev-vdW-DF2's tests of this slab with Cl, CO and an adatom, a finer k-mesh than the energies' moved an energy of adsorption by up to 0.02 eV (1.0%), a wider cell (where the site was the same) by 0.05 eV (2.3%), and more held layers by 0.06 eV (2.9%), where the percentages are of those energies' mean size.", "method": "Plane-wave PAW DFT in our DFT code. rev-vdW-DF2 made the structures and vibrations, from starts that learned potentials proposed, and r²SCAN+rVV10, optB88-vdW and RPBE are single points on those structures. optB88-vdW is close kin to rev-vdW-DF2, so their agreement shows little. RPBE has no dispersion, so it binds large fragments too weakly, to the slab and to each other. A star marks what is adsorbed. Energies are electronic, with no zero-point energy unless they say so. PET-MAD ran with D3 dispersion. The slab is Ir96, with its lowest 64 atoms held, in a cell of 1.03 nm² by 27.5 Å, with a dipole correction. Its k-mesh is 2×2 shifted for structures and 3×3 shifted for energies, which are extrapolated from a Gaussian smearing of 0.2 eV. Each energy had a search for lower electronic states. rev-vdW-DF2's also tested for a magnet, and the other methods have spin only where it found one. In a bond or a structure the slab's atoms are marked (s) and the layer's (l), and z is from the slab's highest atom under the layer alone. Atoms count as bonded within 1.22 times the sum of their covalent radii plus 0.1 Å, and hollows of different stacking aren't told apart. Wavenumbers are with the slab held still, so by the reduced mass the stretch of a bond to one of its atoms is too low, by up to about half where that atom is much the lighter. The layer is held still too, so the stretch of a heavy atom's bond to one of its light atoms can be several times too low. The layer's copies are spectators, and whatever the equation names is added to them. Every structure has that same count, which stay whole on the slab but are arranged anew, and its energy is taken against the layer alone, as its own search arranged it, which needn't be the lowest way. What is added can squeeze the spectators into the rest of a small cell, which can cost more than on a wide face at this coverage. Only a metal atom that is added, bare or in a complex, may bond to spectators, and not if one of its ligands is their like. Any other bond to one counts as another species, and so as another step. Whether such a layer would form, or last at a process's temperature, isn't tested here.", "the_layer_alone_in_rev-vdW-DF2": {"copies_by_their_bonds": {"C to 1 Ir": 8}}, "known_errors": ["Against 9 binding energies of H, O and small molecules on Ru, Rh and Ir, derived from measurements, the mean absolute error was 0.33 eV (29% of the mean size) in rev-vdW-DF2, 0.49 (43%) in r²SCAN+rVV10, 0.33 (29%) in optB88-vdW and 0.29 (25%) in RPBE. In rev-vdW-DF2, all of them were too strong. RPBE's error is mostly that of NH₃ and two alkanes, which it binds too weakly or not at all. In rev-vdW-DF2, 7 differences between them of over 0.2 eV (0.61 on average) were 25% off, and 100% had the right sign. So rev-vdW-DF2 missed our pass mark (0.2 eV and 25%, with differences under 50% off and 85% right in sign). Trends between faces are barely tested. No measured case had a halogen, a precursor or a large ligand, or was on Mo or a compound.", "That check is of clean faces. Among spectators only two values were checked, water's binding among O on Ru and CO's barrier to burning among O on Rh (with 0.44 of a layer, against the measured 0.5), and the mean absolute error was 0.18 eV (20% of the mean size) in rev-vdW-DF2, 0.33 (37%) in r²SCAN+rVV10, 0.18 (21%) in optB88-vdW and 0.27 (30%) in RPBE. These are too few for a pass.", "A lower arrangement may exist. A fragment that is no step's reactant has seldom had such a start.", "Of 161 random states and tops on covered faces, a search twice as long from another seed found one lower by over 0.1 eV for 29 (18%), by 1.12 eV at most, and only a higher one for 25. It found one for 1 of the 2 that had none.", "In 14 random cases with no spin in the narrower cells, VASP's r²SCAN+rVV10 gave the saddles' heights over their two ends within 0.008 eV of this program's on average (1.0% of their mean size), and 0.04 eV at worst."], "search": "The learned potential PET-MAD relaxed 72 starts, and then 32 changes to the lowest. Another learned potential relaxed the lowest again. DFT relaxed 3 of the proposed structures.", "reaction": "2 H2O(g) + CH4(g) → HCOO* + 3.5 H2(g)", "its_energy_eV": {"covered": {"rev-vdW-DF2": 1.32, "r²SCAN+rVV10": 1.28, "optB88-vdW": 1.18, "RPBE": 2.71, "range": "1.53 eV, 94% of their mean size (0.14 eV without RPBE)", "signs": "agree"}, "clean": {"rev-vdW-DF2": 1.11, "r²SCAN+rVV10": 1.13, "optB88-vdW": 0.99, "RPBE": 2.03}}, "rise_from_the_clean_face_eV": {"rev-vdW-DF2": 0.21, "r²SCAN+rVV10": 0.15, "optB88-vdW": 0.19, "RPBE": 0.68, "range": "0.53 eV, 172% of their mean size (0.06 eV without RPBE)", "signs": "agree"}, "in_rev-vdW-DF2": {"bonded": "O to 1 Ir (×2)", "bonded_on_the_clean_face": "O to 1 Ir (×2)", "bonds_to_the_slab_Å": {"O1–Ir(s)": [2.13], "O4–Ir(s)": [2.12]}, "own_bonds_Å": {"O1–C2": 1.27, "C2–H3": 1.1, "C2–O4": 1.27}, "bader_charge_e": -0.48, "bader_charges_e": {"O1": -1.08, "C2": 1.56, "H3": 0.12, "O4": -1.08}, "work_function_eV": {"the_layer_alone": 6.23, "with_it": 5.93}, "wavenumbers_cm-1": "159 160 202 315 361 362 762 961 1302 1316 1495 2977", "to_the_nearest_spectators_Å": ["O4–C(l) 2.81", "O1–C(l) 2.83", "O1–C(l) 2.85"], "structure_Å": "O1 0.00 0.00 1.92; C2 0.56 -0.99 2.48; H3 0.48 -1.03 3.58; O4 1.20 -1.93 1.92; Ir(s) -0.01 0.25 -0.20; Ir(s) 1.32 -2.06 -0.20; C(l) -0.24 -4.34 1.80; C(l) -1.08 2.62 1.81; C(l) -2.84 -0.14 1.78"}, "run_times": ["a search for a fragment's layers with the learned potential PET-MAD (136 atoms): 3,047 s on 16 vCPUs (AMD EPYC).", "anneals by molecular dynamics, and relaxations with a learned potential, and not DFT (112 atoms): 83 s on one shared H100.", "relaxations with a learned potential, and not DFT, 2 runs (112 to 116 atoms): 1 to 2 s each on one shared H100.", "rev-vdW-DF2 relaxation of a slab in our DFT code, 8 runs (112 to 116 atoms): 79 to 152 s each on 16 vCPUs (AMD EPYC, Intel Xeon).", "rev-vdW-DF2 single point on a slab in our DFT code, with a search for lower electronic states, 3 runs (112 to 116 atoms): 47 to 683 s each on 16 vCPUs (AMD EPYC, Intel Xeon).", "a search for a fragment's poses with the learned potential PET-MAD (100 atoms): 821 s on 16 vCPUs (AMD EPYC).", "a search for a fragment's poses among spectators with the learned potential PET-MAD (116 atoms): 408 s on 16 vCPUs (Intel Xeon).", "r²SCAN+rVV10 single point on a slab in our DFT code, with a search for lower electronic states, 2 runs (112 to 116 atoms): 358 to 522 s each on 16 vCPUs (AMD EPYC, Intel Xeon).", "optB88-vdW single point on a slab in our DFT code, with a search for lower electronic states, 2 runs (112 to 116 atoms): 72 to 96 s each on 16 vCPUs (AMD EPYC).", "RPBE single point on a slab in our DFT code, with a search for lower electronic states, 2 runs (112 to 116 atoms): 49 to 242 s each on 16 vCPUs (AMD EPYC, Intel Xeon).", "rev-vdW-DF2 force constants of an adsorbate by finite differences in our DFT code (116 atoms): 1,286 s on 16 vCPUs (Intel Xeon)."]}